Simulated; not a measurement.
{"formula": "Sr6YSc(BO3)6", "space_group": "R-3", "property": "shifts of the vibrations at Γ with pressure", "method": {"name": "harmonic modes at Γ, from force constants by perturbation theory in r²SCAN, in cells with 2% less and more volume, with the shape and atoms relaxed", "program": "The DFT code, with our own scripts for the modes and their slopes", "known_error": "In our tests on 14 insulators without moments, half of 62 measured slopes, all under 10 cm⁻¹ per GPa, were met within 0.4, and nine in ten within 1.1."}, "notes": ["A Grüneisen parameter is −d ln ν/d ln V, and a slope is that times the frequency over the bulk modulus, both at zero pressure and 0 K.", "In our tests, two codes' Grüneisen parameters differed by up to 0.15 for lines above 170 cm⁻¹, and mostly by up to 0.4 for those from 90 to 150, and none under 90 was compared. For a line near 90 cm⁻¹ that pressure softens fast, they were −5.9 and −4.4.", "Polar modes are taken at their transverse frequencies.", "The remaining notes are on the crystal's structure and ground state.", "The gap in r²SCAN is typically 20 to 30% too narrow, by our tests."], "structure": {"cell": {"a": 12.253, "c": 9.268}, "sites": [["Sr", "18f", 0.0428, 0.4697, 0.3093], ["Y", "3a", 0, 0, 0], ["Sc", "3b", 0, 0, 0.5], ["B", "18f", 0.0574, 0.1968, 0.2385], ["O", "18f", 0.0022, 0.2626, 0.1901], ["O", "18f", 0.0381, 0.8739, 0.147], ["O", "18f", 0.0499, 0.1641, 0.3829]], "relaxed_in": "r²SCAN", "starting_structure": "a measured one from the Crystallography Open Database"}, "values": {"highest_mode_slope_cm-1_per_GPa": 7.1, "highest_mode_gruneisen_parameter": 0.42, "least_gruneisen_parameter_of_modes_from_50_cm-1": -0.4, "modes": [{"frequency_cm-1": 85, "symmetry": "Ag", "allowed_in": "Raman", "gruneisen_parameter": 6.2, "slope_cm-1_per_GPa": 6.9, "kinetic_energy_and_motion": "Sr 73%, O 25%"}, {"frequency_cm-1": 94, "symmetry": "Au", "allowed_in": "infrared", "gruneisen_parameter": 4.6, "slope_cm-1_per_GPa": 5.6, "kinetic_energy_and_motion": "Sr 74%, O 24%"}, {"frequency_cm-1": 100, "symmetry": "Eu", "allowed_in": "infrared", "gruneisen_parameter": 1.2, "slope_cm-1_per_GPa": 1.5, "kinetic_energy_and_motion": "Sr 76%"}, {"frequency_cm-1": 102, "symmetry": "Eg", "allowed_in": "Raman", "gruneisen_parameter": 1.7, "slope_cm-1_per_GPa": 2.3, "kinetic_energy_and_motion": "Sr 94%"}, {"frequency_cm-1": 108, "symmetry": "Ag", "allowed_in": "Raman", "gruneisen_parameter": -0.4, "slope_cm-1_per_GPa": -0.5, "kinetic_energy_and_motion": "Sr 80%, O 20%"}, {"frequency_cm-1": 114, "symmetry": "Au", "allowed_in": "infrared", "gruneisen_parameter": 1.9, "slope_cm-1_per_GPa": 2.8, "kinetic_energy_and_motion": "Sr 47%, O 27%, Y 21%"}, {"frequency_cm-1": 115, "symmetry": "Eu", "allowed_in": "infrared", "gruneisen_parameter": 2.0, "slope_cm-1_per_GPa": 2.9, "kinetic_energy_and_motion": "Sr 73%"}, {"frequency_cm-1": 132, "symmetry": "Eg", "allowed_in": "Raman", "gruneisen_parameter": 2.3, "slope_cm-1_per_GPa": 3.9, "kinetic_energy_and_motion": "Sr 88%"}, {"frequency_cm-1": 139, "symmetry": "Ag", "allowed_in": "Raman", "gruneisen_parameter": 1.7, "slope_cm-1_per_GPa": 3.0, "kinetic_energy_and_motion": "O 64%, Sr 29%"}, {"frequency_cm-1": 152, "symmetry": "Au", "allowed_in": "infrared", "gruneisen_parameter": 2.3, "slope_cm-1_per_GPa": 4.6, "kinetic_energy_and_motion": "Sr 46%, O 24%, Y 22%"}, {"frequency_cm-1": 152, "symmetry": "Ag", "allowed_in": "Raman", "gruneisen_parameter": 1.5, "slope_cm-1_per_GPa": 3.0, "kinetic_energy_and_motion": "Sr 94%"}, {"frequency_cm-1": 154, "symmetry": "Eu", "allowed_in": "infrared", "gruneisen_parameter": 1.2, "slope_cm-1_per_GPa": 2.5, "kinetic_energy_and_motion": "O 46%, Y 24%, Sr 15%"}, {"frequency_cm-1": 162, "symmetry": "Eg", "allowed_in": "Raman", "gruneisen_parameter": 1.4, "slope_cm-1_per_GPa": 2.9, "kinetic_energy_and_motion": "Sr 82%, O 16%"}, {"frequency_cm-1": 163, "symmetry": "Au", "allowed_in": "infrared", "gruneisen_parameter": -0.2, "slope_cm-1_per_GPa": -0.4, "kinetic_energy_and_motion": "Sr 44%, O 37%"}, {"frequency_cm-1": 169, "symmetry": "Eu", "allowed_in": "infrared", "gruneisen_parameter": 2.0, "slope_cm-1_per_GPa": 4.3, "kinetic_energy_and_motion": "O 48%, Sr 28%, Y 17%"}, {"frequency_cm-1": 186, "symmetry": "Eg", "allowed_in": "Raman", "gruneisen_parameter": 1.19, "slope_cm-1_per_GPa": 2.9, "kinetic_energy_and_motion": "O 81%"}, {"frequency_cm-1": 186, "symmetry": "Eu", "allowed_in": "infrared", "gruneisen_parameter": 0.66, "slope_cm-1_per_GPa": 1.6, "kinetic_energy_and_motion": "O 70%"}, {"frequency_cm-1": 186, "symmetry": "Ag", "allowed_in": "Raman", "gruneisen_parameter": 2.89, "slope_cm-1_per_GPa": 7.0, "kinetic_energy_and_motion": "O 82%"}, {"frequency_cm-1": 199, "symmetry": "Eg", "allowed_in": "Raman", "gruneisen_parameter": 1.4, "slope_cm-1_per_GPa": 3.6, "kinetic_energy_and_motion": "O 82%"}, {"frequency_cm-1": 208, "symmetry": "Au", "allowed_in": "infrared", "gruneisen_parameter": 1.89, "slope_cm-1_per_GPa": 5.1, "kinetic_energy_and_motion": "O 75%"}, {"frequency_cm-1": 208, "symmetry": "Eu", "allowed_in": "infrared", "gruneisen_parameter": 2.25, "slope_cm-1_per_GPa": 6.0, "kinetic_energy_and_motion": "O 62%, Sr 27%"}, {"frequency_cm-1": 228, "symmetry": "Eg", "allowed_in": "Raman", "gruneisen_parameter": 1.21, "slope_cm-1_per_GPa": 3.6, "kinetic_energy_and_motion": "O 83%; turns BO₃ groups"}, {"frequency_cm-1": 231, "symmetry": "Au", "allowed_in": "infrared", "gruneisen_parameter": 1.27, "slope_cm-1_per_GPa": 3.8, "kinetic_energy_and_motion": "O 64%"}, {"frequency_cm-1": 233, "symmetry": "Eu", "allowed_in": "infrared", "gruneisen_parameter": 1.64, "slope_cm-1_per_GPa": 4.9, "kinetic_energy_and_motion": "O 83%; turns BO₃ groups"}, {"frequency_cm-1": 235, "symmetry": "Ag", "allowed_in": "Raman", "gruneisen_parameter": 1.47, "slope_cm-1_per_GPa": 4.5, "kinetic_energy_and_motion": "O 86%; turns BO₃ groups"}, {"frequency_cm-1": 255, "symmetry": "Au", "allowed_in": "infrared", "gruneisen_parameter": 1.14, "slope_cm-1_per_GPa": 3.8, "kinetic_energy_and_motion": "O 62%, Y 26%"}, {"frequency_cm-1": 262, "symmetry": "Ag", "allowed_in": "Raman", "gruneisen_parameter": 1.41, "slope_cm-1_per_GPa": 4.8, "kinetic_energy_and_motion": "O 82%; shifts BO₃ groups"}, {"frequency_cm-1": 267, "symmetry": "Au", "allowed_in": "infrared", "gruneisen_parameter": 0.67, "slope_cm-1_per_GPa": 2.3, "kinetic_energy_and_motion": "O 76%, Sc 20%; turns BO₃ groups"}, {"frequency_cm-1": 275, "symmetry": "Eg", "allowed_in": "Raman", "gruneisen_parameter": 1.25, "slope_cm-1_per_GPa": 4.4, "kinetic_energy_and_motion": "O 86%; shifts BO₃ groups"}, {"frequency_cm-1": 283, "symmetry": "Eu", "allowed_in": "infrared", "gruneisen_parameter": 1.01, "slope_cm-1_per_GPa": 3.7, "kinetic_energy_and_motion": "O 69%; shifts BO₃ groups"}, {"frequency_cm-1": 294, "symmetry": "Eg", "allowed_in": "Raman", "gruneisen_parameter": 1.15, "slope_cm-1_per_GPa": 4.4, "kinetic_energy_and_motion": "O 87%; shifts BO₃ groups"}, {"frequency_cm-1": 329, "symmetry": "Eu", "allowed_in": "infrared", "gruneisen_parameter": 1.76, "slope_cm-1_per_GPa": 7.5, "kinetic_energy_and_motion": "O 79%; turns BO₃ groups"}, {"frequency_cm-1": 336, "symmetry": "Eg", "allowed_in": "Raman", "gruneisen_parameter": 1.89, "slope_cm-1_per_GPa": 8.2, "kinetic_energy_and_motion": "O 94%; turns BO₃ groups"}, {"frequency_cm-1": 340, "symmetry": "Au", "allowed_in": "infrared", "gruneisen_parameter": 1.33, "slope_cm-1_per_GPa": 5.8, "kinetic_energy_and_motion": "O 52%, Sc 43%; stretches Sc–O"}, {"frequency_cm-1": 346, "symmetry": "Ag", "allowed_in": "Raman", "gruneisen_parameter": 0.75, "slope_cm-1_per_GPa": 3.3, "kinetic_energy_and_motion": "O 89%"}, {"frequency_cm-1": 357, "symmetry": "Au", "allowed_in": "infrared", "gruneisen_parameter": 1.68, "slope_cm-1_per_GPa": 7.7, "kinetic_energy_and_motion": "O 83%; turns BO₃ groups"}, {"frequency_cm-1": 371, "symmetry": "Eu", "allowed_in": "infrared", "gruneisen_parameter": 1.09, "slope_cm-1_per_GPa": 5.2, "kinetic_energy_and_motion": "Sc 55%, O 40%; stretches Sc–O"}, {"frequency_cm-1": 422, "symmetry": "Ag", "allowed_in": "Raman", "gruneisen_parameter": 1.19, "slope_cm-1_per_GPa": 6.5, "kinetic_energy_and_motion": "O 89%; turns BO₃ groups"}, {"frequency_cm-1": 580, "symmetry": "Eg", "allowed_in": "Raman", "gruneisen_parameter": 0.27, "slope_cm-1_per_GPa": 2.0, "kinetic_energy_and_motion": "O 90%; bends BO₃ groups"}, {"frequency_cm-1": 581, "symmetry": "Eu", "allowed_in": "infrared", "gruneisen_parameter": 0.27, "slope_cm-1_per_GPa": 2.0, "kinetic_energy_and_motion": "O 90%; bends BO₃ groups"}, {"frequency_cm-1": 582, "symmetry": "Au", "allowed_in": "infrared", "gruneisen_parameter": 0.21, "slope_cm-1_per_GPa": 1.6, "kinetic_energy_and_motion": "O 91%; bends BO₃ groups"}, {"frequency_cm-1": 588, "symmetry": "Ag", "allowed_in": "Raman", "gruneisen_parameter": 0.34, "slope_cm-1_per_GPa": 2.6, "kinetic_energy_and_motion": "O 92%; bends BO₃ groups"}, {"frequency_cm-1": 597, "symmetry": "Au", "allowed_in": "infrared", "gruneisen_parameter": 0.32, "slope_cm-1_per_GPa": 2.5, "kinetic_energy_and_motion": "O 88%; bends BO₃ groups"}, {"frequency_cm-1": 605, "symmetry": "Eg", "allowed_in": "Raman", "gruneisen_parameter": 0.31, "slope_cm-1_per_GPa": 2.5, "kinetic_energy_and_motion": "O 90%; bends BO₃ groups"}, {"frequency_cm-1": 609, "symmetry": "Ag", "allowed_in": "Raman", "gruneisen_parameter": 0.33, "slope_cm-1_per_GPa": 2.6, "kinetic_energy_and_motion": "O 87%; bends BO₃ groups"}, {"frequency_cm-1": 614, "symmetry": "Eu", "allowed_in": "infrared", "gruneisen_parameter": 0.31, "slope_cm-1_per_GPa": 2.5, "kinetic_energy_and_motion": "O 89%; bends BO₃ groups"}, {"frequency_cm-1": 749, "symmetry": "Eu", "allowed_in": "infrared", "gruneisen_parameter": -0.11, "slope_cm-1_per_GPa": -1.1, "kinetic_energy_and_motion": "B 79%, O 20%; bends BO₃ groups"}, {"frequency_cm-1": 755, "symmetry": "Au", "allowed_in": "infrared", "gruneisen_parameter": -0.09, "slope_cm-1_per_GPa": -0.8, "kinetic_energy_and_motion": "B 79%, O 21%; bends BO₃ groups"}, {"frequency_cm-1": 766, "symmetry": "Eg", "allowed_in": "Raman", "gruneisen_parameter": -0.04, "slope_cm-1_per_GPa": -0.4, "kinetic_energy_and_motion": "B 77%, O 22%; bends BO₃ groups"}, {"frequency_cm-1": 772, "symmetry": "Ag", "allowed_in": "Raman", "gruneisen_parameter": -0.02, "slope_cm-1_per_GPa": -0.2, "kinetic_energy_and_motion": "B 75%, O 25%; bends BO₃ groups"}, {"frequency_cm-1": 930, "symmetry": "Au", "allowed_in": "infrared", "gruneisen_parameter": 0.22, "slope_cm-1_per_GPa": 2.7, "kinetic_energy_and_motion": "O 98%; stretches B–O symmetrically"}, {"frequency_cm-1": 935, "symmetry": "Eu", "allowed_in": "infrared", "gruneisen_parameter": 0.25, "slope_cm-1_per_GPa": 3.0, "kinetic_energy_and_motion": "O 99%; stretches B–O symmetrically"}, {"frequency_cm-1": 936, "symmetry": "Eg", "allowed_in": "Raman", "gruneisen_parameter": 0.25, "slope_cm-1_per_GPa": 3.1, "kinetic_energy_and_motion": "O 99%; stretches B–O symmetrically"}, {"frequency_cm-1": 947, "symmetry": "Ag", "allowed_in": "Raman", "gruneisen_parameter": 0.22, "slope_cm-1_per_GPa": 2.7, "kinetic_energy_and_motion": "O 99%; stretches B–O symmetrically"}, {"frequency_cm-1": 1195, "symmetry": "Au", "allowed_in": "infrared", "gruneisen_parameter": 0.36, "slope_cm-1_per_GPa": 5.5, "kinetic_energy_and_motion": "B 77%, O 23%; stretches B–O antisymmetrically"}, {"frequency_cm-1": 1199, "symmetry": "Eg", "allowed_in": "Raman", "gruneisen_parameter": 0.38, "slope_cm-1_per_GPa": 5.9, "kinetic_energy_and_motion": "B 75%, O 25%; stretches B–O antisymmetrically"}, {"frequency_cm-1": 1222, "symmetry": "Eu", "allowed_in": "infrared", "gruneisen_parameter": 0.24, "slope_cm-1_per_GPa": 3.8, "kinetic_energy_and_motion": "B 74%, O 25%; stretches B–O antisymmetrically"}, {"frequency_cm-1": 1291, "symmetry": "Ag", "allowed_in": "Raman", "gruneisen_parameter": 0.11, "slope_cm-1_per_GPa": 1.9, "kinetic_energy_and_motion": "B 72%, O 28%; stretches B–O antisymmetrically"}, {"frequency_cm-1": 1299, "symmetry": "Eu", "allowed_in": "infrared", "gruneisen_parameter": 0.43, "slope_cm-1_per_GPa": 7.2, "kinetic_energy_and_motion": "B 73%, O 27%; stretches B–O antisymmetrically"}, {"frequency_cm-1": 1303, "symmetry": "Eg", "allowed_in": "Raman", "gruneisen_parameter": 0.28, "slope_cm-1_per_GPa": 4.6, "kinetic_energy_and_motion": "B 73%, O 27%; stretches B–O antisymmetrically"}, {"frequency_cm-1": 1316, "symmetry": "Au", "allowed_in": "infrared", "gruneisen_parameter": 0.3, "slope_cm-1_per_GPa": 5.1, "kinetic_energy_and_motion": "B 73%, O 27%; stretches B–O antisymmetrically"}, {"frequency_cm-1": 1320, "symmetry": "Ag", "allowed_in": "Raman", "gruneisen_parameter": 0.42, "slope_cm-1_per_GPa": 7.1, "kinetic_energy_and_motion": "B 71%, O 29%; stretches B–O antisymmetrically"}], "bulk_modulus_GPa": 77, "percent_change_of_axes_for_1_percent_of_volume": {"a": 0.38, "c": 0.23}}, "ground_state": {"method": "r²SCAN", "program": "dft", "energy_above_hull_meV_per_atom": 0, "magnetic_order": "none"}, "notes_on_the_results": {"notes": ["A separate calculation of its harmonic spectrum, by frozen waves, found no imaginary mode at its own wavevectors."]}, "run_times": {"this_property": ["r²SCAN relaxation in a fixed cell, 5 runs (32 atoms, 100 k-points): from 16 s (4 steps) to 27 s (6 steps) on 16 vCPUs (AMD EPYC), summing to 1.8 min.", "r²SCAN DFPT Γ-point phonons with their ground state, 3 runs (32 atoms, 3×3×3 k-mesh): 42 to 45 s each on 16 vCPUs (AMD EPYC), summing to 2.2 min.", "Together these used 64 vCPU-minutes."]}}